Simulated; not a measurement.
{"series": "surface segregation, as the dopant changes (its sublattice: anion sites; crystal: InP; face: (001)-2×2; cover: H)", "what_changes": "the dopant", "about": "These values are gathered from the members' own records, and the series may have further members that aren't given here. A pair of members is compared in the methods that have both. The methods disagree on it if two put it in opposite orders, each by more than any stated margin, and it's otherwise too close to tell if one is within that margin. Signs are counted likewise. A percentage is null where the mean size is within the margin. Agreement between methods doesn't show that they're right.", "quantities": [{"quantity": "the segregation energy from a deep layer to the lowest site in the outermost layer of the atoms that it replaces, with any cover left in place, in eV", "methods_and_checks": ["Plane-wave PAW DFT on slabs in the DFT code, with no zero-point terms. The structures were relaxed with r²SCAN+rVV10, and any other method is a single point on those. This sort of step missed our check against measurements. Against 6 measured segregation enthalpies on Si(001) and Ge(001), r²SCAN+rVV10 was off by 0.29 eV on average (53% of their mean size), and too low in 4. On the same structures the error was 0.30 eV (53%) in HSE06-D3(BJ), 0.26 eV (47%) in rev-vdW-DF2, 0.28 eV (51%) in RPBE. Of 9 differences over 0.3 eV between those cases, r²SCAN+rVV10 had the right sign in 8, and was off by 0.39 eV (72%) on average. The references are all one laboratory's, from growth that may not have reached equilibrium, and no compound was checked. RPBE has no dispersion term, so can put a state that dispersion binds, as it does a large adsorbed molecule, far too high. The methods' agreement is therefore also counted without it. "], "members": [{"member": "As", "r²SCAN+rVV10": -0.18, "HSE06-D3(BJ)": -0.17, "rev-vdW-DF2": -0.21, "RPBE": -0.21, "ωB97M-V": -0.18}, {"member": "Bi", "r²SCAN+rVV10": -1.17, "HSE06-D3(BJ)": -1.08, "rev-vdW-DF2": -1.14, "RPBE": -1.2, "ωB97M-V": -1.14}, {"member": "C", "note": "Its own record lists a doubt.", "r²SCAN+rVV10": -0.91, "HSE06-D3(BJ)": -1.22, "rev-vdW-DF2": -0.68, "RPBE": -0.78}, {"member": "N", "r²SCAN+rVV10": -0.61, "HSE06-D3(BJ)": -0.74, "rev-vdW-DF2": -0.64, "RPBE": -0.72, "ωB97M-V": -0.66}, {"member": "O", "note": "Its own record lists a doubt. On a finer k-mesh, r²SCAN+rVV10 gives -0.88 eV.", "r²SCAN+rVV10": -0.91, "HSE06-D3(BJ)": -1.18, "rev-vdW-DF2": -0.6, "RPBE": -0.82}, {"member": "S", "note": "Its own record lists a doubt. On a finer k-mesh, r²SCAN+rVV10 gives -0.33 eV.", "r²SCAN+rVV10": -0.41, "HSE06-D3(BJ)": -0.54, "rev-vdW-DF2": -0.06, "RPBE": -0.08}, {"member": "Sb", "r²SCAN+rVV10": -0.73, "HSE06-D3(BJ)": -0.65, "rev-vdW-DF2": -0.71, "RPBE": -0.74, "ωB97M-V": -0.69}, {"member": "Se", "note": "Its own record lists a doubt. On a finer k-mesh, r²SCAN+rVV10 gives -0.51 eV.", "r²SCAN+rVV10": -0.6, "HSE06-D3(BJ)": -0.7, "rev-vdW-DF2": -0.25, "RPBE": -0.27}, {"member": "Si", "note": "The program warned of one of its states in HSE06-D3(BJ).", "r²SCAN+rVV10": -1.01, "HSE06-D3(BJ)": -1.06, "rev-vdW-DF2": -0.89, "RPBE": -0.96}, {"member": "Te", "note": "Its own record lists a doubt. On a finer k-mesh, r²SCAN+rVV10 gives -0.94 eV.", "r²SCAN+rVV10": -1.02, "HSE06-D3(BJ)": -1.06, "rev-vdW-DF2": -0.65, "RPBE": -0.7}], "agreement": {"margin": 0.03, "all methods but RPBE": {"on_each_member's_sign": {"agree": 10, "disagree": 0}, "on_each_pair's_order": {"agree": 26, "disagree": 12, "too_close_to_tell": 7}}, "all methods": {"on_each_member's_sign": {"agree": 10, "disagree": 0}, "on_each_pair's_order": {"agree": 26, "disagree": 13, "too_close_to_tell": 6}}, "HSE06-D3(BJ) against r²SCAN+rVV10": {"on_each_member's_sign": {"agree": 10, "disagree": 0}, "on_each_pair's_order": {"agree": 32, "disagree": 8, "too_close_to_tell": 5}, "mean_difference": -0.085, "mean_absolute_difference_as_percent_of_the_mean_size": 16.0, "mean_absolute_difference_in_changes_between_members_as_percent_of_their_mean_size": 43.3}, "rev-vdW-DF2 against r²SCAN+rVV10": {"on_each_member's_sign": {"agree": 10, "disagree": 0}, "on_each_pair's_order": {"agree": 35, "disagree": 4, "too_close_to_tell": 6}, "mean_difference": 0.172, "mean_absolute_difference_as_percent_of_the_mean_size": 24.4, "mean_absolute_difference_in_changes_between_members_as_percent_of_their_mean_size": 54.3}, "ωB97M-V against r²SCAN+rVV10": {"on_each_member's_sign": {"agree": 4, "disagree": 0}, "on_each_pair's_order": {"agree": 5, "disagree": 0, "too_close_to_tell": 1}, "mean_difference": 0.005, "mean_absolute_difference_as_percent_of_the_mean_size": 4.5, "mean_absolute_difference_in_changes_between_members_as_percent_of_their_mean_size": 9.7}, "RPBE against r²SCAN+rVV10": {"on_each_member's_sign": {"agree": 10, "disagree": 0}, "on_each_pair's_order": {"agree": 36, "disagree": 4, "too_close_to_tell": 5}, "mean_difference": 0.107, "mean_absolute_difference_as_percent_of_the_mean_size": 18.9, "mean_absolute_difference_in_changes_between_members_as_percent_of_their_mean_size": 53.3}}}, {"quantity": "the segregation energy from a deep layer to the lowest site in the second outermost layer of the atoms that it replaces, with any cover left in place, in eV", "methods_and_checks": ["Plane-wave PAW DFT on slabs in the DFT code, with no zero-point terms. The structures were relaxed with r²SCAN+rVV10, and any other method is a single point on those. This sort of step missed our check against measurements. Against 6 measured segregation enthalpies on Si(001) and Ge(001), r²SCAN+rVV10 was off by 0.29 eV on average (53% of their mean size), and too low in 4. On the same structures the error was 0.30 eV (53%) in HSE06-D3(BJ), 0.26 eV (47%) in rev-vdW-DF2, 0.28 eV (51%) in RPBE. Of 9 differences over 0.3 eV between those cases, r²SCAN+rVV10 had the right sign in 8, and was off by 0.39 eV (72%) on average. The references are all one laboratory's, from growth that may not have reached equilibrium, and no compound was checked. RPBE has no dispersion term, so can put a state that dispersion binds, as it does a large adsorbed molecule, far too high. The methods' agreement is therefore also counted without it. "], "members": [{"member": "As", "r²SCAN+rVV10": -0.15, "HSE06-D3(BJ)": -0.15, "rev-vdW-DF2": -0.14, "RPBE": -0.14, "ωB97M-V": -0.15}, {"member": "Bi", "r²SCAN+rVV10": -0.63, "HSE06-D3(BJ)": -0.62, "rev-vdW-DF2": -0.57, "RPBE": -0.57, "ωB97M-V": -0.64}, {"member": "C", "note": "Its own record lists a doubt.", "r²SCAN+rVV10": -0.35, "HSE06-D3(BJ)": -0.38, "rev-vdW-DF2": -0.31, "RPBE": -0.38}, {"member": "N", "r²SCAN+rVV10": -0.55, "HSE06-D3(BJ)": -0.57, "rev-vdW-DF2": -0.46, "RPBE": -0.48, "ωB97M-V": -0.61}, {"member": "O", "note": "Its own record lists a doubt.", "r²SCAN+rVV10": -0.6, "HSE06-D3(BJ)": -0.63, "rev-vdW-DF2": -0.54, "RPBE": -0.51}, {"member": "S", "note": "Its own record lists a doubt. On a finer k-mesh, r²SCAN+rVV10 gives -0.32 eV.", "r²SCAN+rVV10": -0.36, "HSE06-D3(BJ)": -0.39, "rev-vdW-DF2": -0.33, "RPBE": -0.3}, {"member": "Sb", "r²SCAN+rVV10": -0.51, "HSE06-D3(BJ)": -0.51, "rev-vdW-DF2": -0.45, "RPBE": -0.45, "ωB97M-V": -0.53}, {"member": "Se", "note": "Its own record lists a doubt. On a finer k-mesh, r²SCAN+rVV10 gives -0.2 eV.", "r²SCAN+rVV10": -0.26, "HSE06-D3(BJ)": -0.28, "rev-vdW-DF2": -0.24, "RPBE": -0.21}, {"member": "Si", "note": "The program warned of one of its states in HSE06-D3(BJ).", "r²SCAN+rVV10": -0.64, "HSE06-D3(BJ)": -0.68, "rev-vdW-DF2": -0.58, "RPBE": -0.6}, {"member": "Te", "note": "Its own record lists a doubt. On a finer k-mesh, r²SCAN+rVV10 gives -0.27 eV.", "r²SCAN+rVV10": -0.3, "HSE06-D3(BJ)": -0.3, "rev-vdW-DF2": -0.24, "RPBE": -0.24}], "agreement": {"margin": 0.03, "all methods but RPBE": {"on_each_member's_sign": {"agree": 10, "disagree": 0}, "on_each_pair's_order": {"agree": 39, "disagree": 0, "too_close_to_tell": 6}}, "all methods": {"on_each_member's_sign": {"agree": 10, "disagree": 0}, "on_each_pair's_order": {"agree": 38, "disagree": 0, "too_close_to_tell": 7}}, "HSE06-D3(BJ) against r²SCAN+rVV10": {"on_each_member's_sign": {"agree": 10, "disagree": 0}, "on_each_pair's_order": {"agree": 41, "disagree": 0, "too_close_to_tell": 4}, "mean_difference": -0.016, "mean_absolute_difference_as_percent_of_the_mean_size": 4.1, "mean_absolute_difference_in_changes_between_members_as_percent_of_their_mean_size": 9.7}, "rev-vdW-DF2 against r²SCAN+rVV10": {"on_each_member's_sign": {"agree": 10, "disagree": 0}, "on_each_pair's_order": {"agree": 40, "disagree": 0, "too_close_to_tell": 5}, "mean_difference": 0.049, "mean_absolute_difference_as_percent_of_the_mean_size": 11.3, "mean_absolute_difference_in_changes_between_members_as_percent_of_their_mean_size": 13.1}, "ωB97M-V against r²SCAN+rVV10": {"on_each_member's_sign": {"agree": 4, "disagree": 0}, "on_each_pair's_order": {"agree": 5, "disagree": 0, "too_close_to_tell": 1}, "mean_difference": -0.0225, "mean_absolute_difference_as_percent_of_the_mean_size": 4.9, "mean_absolute_difference_in_changes_between_members_as_percent_of_their_mean_size": 12.8}, "RPBE against r²SCAN+rVV10": {"on_each_member's_sign": {"agree": 10, "disagree": 0}, "on_each_pair's_order": {"agree": 39, "disagree": 0, "too_close_to_tell": 6}, "mean_difference": 0.047, "mean_absolute_difference_as_percent_of_the_mean_size": 12.2, "mean_absolute_difference_in_changes_between_members_as_percent_of_their_mean_size": 17.6}}}]}